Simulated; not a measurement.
{"formula": "BaMnIrO6", "space_group": "P312", "property": "magnetic ordering temperature, exchange couplings and magnons", "method": {"name": "r²SCAN linear response, with a classical Monte Carlo", "program": "The DFT code and UppASD 6.0.2"}, "notes": ["The spins are turned slightly, with all the electrons free to relax, and the energy is mapped on E = −Σ J e·e over pairs of unit vectors, so a positive J favours parallel spins.", "The magnons are from linear spin-wave theory without anisotropy.", "The response leaves out the U with which the crystal was relaxed.", "The Curie–Weiss temperature is much rougher than an ordering temperature, and can have the wrong sign where couplings compete.", "A coupling's neighbours are the number of such pairs that an atom of its first site has, on average.", "With the same couplings, quantum spins S would have mean-field and Curie–Weiss temperatures (S + 1)/S times as large as these classical ones.", "The values leave out spin–orbit coupling.", "The remaining notes are on the crystal's structure and ground state.", "The magnetic orders were compared without spin–orbit coupling, which is strong on Ir, and can change which is lowest.", "r²SCAN+U can choose the wrong magnetic order, or give one to a crystal that really has none."], "caution": "The crystal's structure or ground state is in some doubt; see the notes after the results.", "values": {"neel_temperature_K": 234, "mean_field_temperature_K": 521, "curie_weiss_temperature_K": -585, "model_keeps_the_order": true, "magnon_bandwidth_meV": 102, "fastest_magnon_speed_km_per_s": 32, "slowest_magnon_speed_km_per_s": 8.8, "mean_spins_with_what_they_induce_μB": {"Mn": 2.73, "Ir": 2.72}, "chief_couplings": [{"pair": "Mn–Ir", "distance_Å": 2.95, "neighbours": 3, "spins": "opposed", "J_meV": -45.6}, {"pair": "Mn–Ir", "distance_Å": 5.9, "neighbours": 3, "spins": "opposed", "J_meV": -1.0}, {"pair": "Ir–Ir", "distance_Å": 5.11, "neighbours": 6, "spins": "parallel", "J_meV": -2.4}, {"pair": "Ir–Ir", "distance_Å": 7.69, "neighbours": 6, "spins": "opposed", "J_meV": -0.6}, {"pair": "Ir–Ir", "distance_Å": 7.69, "neighbours": 6, "spins": "opposed", "J_meV": 0.0}]}, "structure": {"cell": {"a": 5.111, "c": 5.752}, "sites": [["Ba", "1a", 0, 0, 0], ["Mn", "1d", "1/3", "2/3", 0.5], ["Ir", "1f", "2/3", "1/3", 0.5], ["O", "6l", 0.0043, 0.384, 0.6838]], "relaxed_in": "r²SCAN+U (U = 1.7 eV on Mn)", "starting_structure": "a calculated one from the Alexandria database"}, "ground_state": {"method": "r²SCAN+U", "program": "dft", "energy_above_hull_meV_per_atom": 0, "magnetic_order": "antiferromagnetic"}, "notes_on_the_results": {"notes": ["In this calculation it is an insulator. The moment on O (0.18 μB) counts as induced, and not as a spin. Induced moments are by Hirshfeld's partitioning.", "All of one atom's couplings add up to: Mn +139, Ir +130 meV. In such a sum each counts as positive where it favours this order. The model fades them out between 7 and 14 Å, and each sum is of the faded ones, though the chief couplings are given whole. In the model, parallel spins lie 143 meV per spin above this order, with the structure held.", "In the model this order is stable against every small turn, so no spiral, canting or other order lies lower.", "The response is on a k-mesh of 147 points, with a smearing of 0.05 eV.", "Moments on 4d and 5d elements, here Ir, often shrink when they're turned far, which this model leaves out.", "For Cr, Mn, Fe and Ni, r²SCAN's couplings are usually too strong (judging by Alaei et al., arXiv:2504.15764). Classical spins order too low, which partly hides that in the temperature.", "The remaining notes are on the crystal's structure and ground state.", "The crystal has moments on Ir, which has no U, and in our tests on such compounds the gap in r²SCAN+U was typically a third of HSE06's."]}, "run_times": {"this_property": ["r²SCAN single point (18 atoms, 75 k-points, spin-polarised, light settings): 15 s on 4 vCPUs (AMD EPYC).", "r²SCAN single point with exchange couplings (18 atoms, 147 k-points, spin-polarised): 4.3 min on 16 vCPUs (Intel Xeon).", "UppASD, classical Heisenberg Monte Carlo temperature scan with the model's ground state and spin waves (4 spins and 350 couplings per cell, supercells of some thousands of spins): 3.5 min on 2 vCPUs (AMD EPYC).", "Together these used 76 vCPU-minutes."]}}